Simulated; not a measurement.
{"step": "RuH2(PF3)4* → RuH2(PF3)3* + PF3*", "face": "RuAl(110)", "about": "Part of a network of reactions for the thermal atomic layer deposition of RuAl on itself. The slab was cut from the crystal at rev-vdW-DF2's lattice (a = 2.993 Å), and is 6.3 Å thick, with its lowest 50% of atoms held and Al and Ru outermost. In rev-vdW-DF2 its surface energy is 42% above that of the lowest face that was tried, (100), at chemical potentials midway between those of the film's equilibria with its two neighbouring solids. In rev-vdW-DF2's tests of this slab with Cl, CO and an adatom, a finer k-mesh than the energies' moved an energy of adsorption by up to 0.007 eV (0.4%), a wider cell (where the site was the same) by 0.01 eV (0.6%), and more held layers by 0.05 eV (2.7%), where the percentages are of those energies' mean size. The clean slab has no moment in rev-vdW-DF2, but r²SCAN+rVV10 has a magnetic state that is 1 meV an atom lower, which isn't used.", "method": "Plane-wave PAW DFT in our DFT code. rev-vdW-DF2 made the structures and vibrations, from starts that learned potentials proposed, and r²SCAN+rVV10, optB88-vdW and RPBE are single points on those structures. optB88-vdW is close kin to rev-vdW-DF2, so their agreement shows little, and RPBE has no dispersion, so it binds large fragments too weakly. A star marks what is adsorbed. Each fragment is alone in its cell on a clean face, where a film that grows is crowded and rough. Energies are electronic, with no zero-point energy unless they say so. The slab is Al56Ru56, with its lowest 56 atoms held, in a cell of 1.77 nm² by 25 Å, with a dipole correction. Its k-mesh is 2×2 shifted for structures and 3×3 shifted for energies, which are extrapolated from a Gaussian smearing of 0.2 eV. Each energy had a search for lower electronic states. rev-vdW-DF2's also tested for a magnet, and the other methods have spin only where it found one. Wavenumbers are with the slab held still, so by the reduced mass the stretch of a bond to one of its atoms is too low, by up to about half where that atom is much the lighter. Reactants and products are each at their lowest found, and apart, from runs that aren't among those timed here. For a metal complex that any cycle doses, a whole silane, H2, O2, O3 and N2O, that is only among the forms in which it lands from the gas. Free molecules and solids were relaxed in rev-vdW-DF2 too, in cells and meshes of their own, and each method has one cutoff for them and the slab. Atoms count as bonded within 1.22 times the sum of their covalent radii plus 0.1 Å, and hollows of different stacking aren't told apart.", "search": "The learned potential PET-MAD began 18 scans and 40 guesses with the bonds half made, and refined the lowest, which it also tried at 24 other places. Another learned potential climbed from 32 copies of the lowest tops. DFT tried 2 of the lowest paths, and a lower one may exist. Moves between sites and conformers are taken to be faster than the step. One calculator jumped between all these structures, which is the likely cause of any warning on its trajectory's energy.", "known_errors": ["Against 15 barriers of small molecules on Ru, Rh, Ir and NiAl, derived from measurements (three are those of functionals that match molecular beams, one of them RPBE), the mean absolute error was 0.41 eV (46% of the mean size) in rev-vdW-DF2, 0.50 (55%) in r²SCAN+rVV10, 0.35 (39%) in optB88-vdW and 0.16 (18%) in RPBE. On average rev-vdW-DF2 put the 7 from the gas 0.56 eV (77%) too low, the 5 splittings on the surface 0.29 eV (31%) too low and the 3 recombinations 0.28 eV (22%) too high. In rev-vdW-DF2, 29 differences between them of over 0.2 eV (0.87 on average) were 58% off, and 86% had the right sign. So rev-vdW-DF2 missed our pass mark (0.2 eV and 25%, with differences under 50% off and 85% right in sign). RPBE met it. Trends between faces are barely tested. No measured case had a halogen, a precursor or a large ligand, or was on Mo or a silicide.", "In all 26 whole reactions that were checked against tabulated enthalpies (of metal halides, carbonyls and RuO₄), all four methods put the way from the gaseous precursor to the film too far uphill, by a mean 1.6 to 1.9 eV a molecule (47% to 57% of the mean size). Their spread doesn't show this error, and how it's shared among the steps is unknown.", "A random 162 steps were searched again on PET-MAD alone, about three times as hard and from another seed. In rev-vdW-DF2 its top was over 0.1 eV lower (about 14% of a typical barrier) in 24, and that much higher in 11. Only 10 of the lower ones were converged saddles that lead to the products, and those were at most 0.5 eV lower.", "As a test of the program alone, VASP made r²SCAN+rVV10 single points on the same structures for 1099 steps of smaller fragments without spin. Its barriers differed from our DFT code's by a mean 0.004 eV (0.6% of their mean size), and by at most 0.03."], "outcome": "On the lowest proposed path DFT couldn't converge this step's saddle, so the barrier is only an estimate, which may be too high or too low. The top is no stationary point: DFT relaxed it with its reacting coordinates held where PET-MAD's path was highest, and with springs on any other bond within the adsorbate that was about to part. Its distances from the slab were held too, as a first relaxation slid away from that point or was otherwise unsound. ", "reaction_energy_eV": {"rev-vdW-DF2": -2.78, "r²SCAN+rVV10": -3.04, "optB88-vdW": -2.63, "RPBE": -2.5, "range": "0.54 eV, 20% of their mean size (0.41 eV without RPBE)", "signs": "agree"}, "in_rev-vdW-DF2": {"apart": {"RuH2(PF3)4*": "Ru to 1 Ru; H to 1 Ru (×2)", "RuH2(PF3)3*": "Ru to 2 Al and 2 Ru; H to 1 Al and 1 Ru (×2)", "PF3*": "P to 1 Ru"}, "at_the_top": {"bonds_to_the_slab_Å": {"Ru1–Ru(s)": [2.87], "H18–Ru(s)": [1.8], "H19–Ru(s)": [1.79]}, "own_bonds_Å": {"Ru1–P3": 2.36, "F2–P3": 1.58, "P3–F4": 1.59, "P3–F5": 1.6, "Ru1–P7": 2.23, "F6–P7": 1.58, "P7–F8": 1.57, "P7–F9": 1.58, "Ru1–P11": 2.24, "F10–P11": 1.58, "P11–F12": 1.57, "P11–F13": 1.59, "Ru1–P15": 2.25, "F14–P15": 1.57, "P15–F16": 1.58, "P15–F17": 1.58, "Ru1–H18": 1.82, "Ru1–H19": 1.83}, "bader_charge_e": -0.61, "bader_charges_e": {"Ru1": 0.14, "F2": -0.81, "P3": 2.27, "F4": -0.82, "F5": -0.79, "F6": -0.8, "P7": 2.38, "F8": -0.79, "F9": -0.8, "F10": -0.79, "P11": 2.36, "F12": -0.81, "F13": -0.81, "F14": -0.79, "P15": 2.37, "F16": -0.79, "F17": -0.79}, "work_function_eV": {"clean": 4.91, "with_it": 5.03}, "d_band_centre_of_the_bonded_atoms_when_clean_eV": -0.83, "largest_move_of_a_slab_atom_Å": 0.19, "wavenumbers_cm-1": "43i 11i 5 17 20 29 35 43 59 74 81 86 91 101 108 128 153 175 176 182 187 199 204 212 266 275 278 298 326 343 344 356 366 381 392 405 467 473 479 493 524 747 757 764 788 798 802 819 825 830 833 838 864 913 1042 1182 1244"}}, "notes": ["RuH2(PF3)4* is taken as it lands from the gas, with no full bond from its Ru to the slab. A form with one may be much lower, and may be the one in which it lands on another face.", "Whatever has over nine atoms other than H is in a wider cell than the rest. Each energy is taken against its own cell's clean slab.", "In RPBE the reactant lies above the free molecule at this structure, so that method's rates here mean little."], "doubts": ["Some of these results are doubtful; see the notes after them."], "notes_on_the_results": {"doubts": ["RuH2(PF3)4* has a pose 0.10 eV lower in rev-vdW-DF2 that counts as broken, though its Ru–H distance is only 2.06 Å, so its energy depends on where a bond is taken to end."]}, "run_times": ["a search for a fragment's poses with the learned potential PET-MAD (131 atoms): 2,151 s on 16 vCPUs (AMD EPYC).", "a search for a step's saddles with the learned potential PET-MAD (131 atoms): 2,927 s on 16 vCPUs (AMD EPYC).", "rev-vdW-DF2 search for a saddle and its ends in our DFT code, with the learned potential PET-MAD choosing the steps, 2 runs (131 atoms): 2,297 to 7,630 s each on 16 vCPUs (AMD EPYC, Intel Xeon).", "rev-vdW-DF2 relaxation of a slab in our DFT code (112 atoms): 59 s on 16 vCPUs (Intel Xeon).", "rev-vdW-DF2 single point on a slab in our DFT code, with a search for lower electronic states, 3 runs (112 to 131 atoms): 43 to 1,091 s each on 16 vCPUs (AMD EPYC, Intel Xeon).", "r²SCAN+rVV10 single point on a slab in our DFT code, with a search for lower electronic states, 2 runs (112 to 131 atoms): 177 to 381 s each on 16 vCPUs (AMD EPYC, Intel Xeon).", "optB88-vdW single point on a slab in our DFT code, with a search for lower electronic states, 2 runs (112 to 131 atoms): 289 to 302 s each on 16 vCPUs (Intel Xeon).", "RPBE single point on a slab in our DFT code, with a search for lower electronic states, 2 runs (112 to 131 atoms): 69 to 75 s each on 16 vCPUs (AMD EPYC).", "searches for saddles and their ends with a learned potential, and not DFT (131 atoms): 24 s on one shared H100.", "rev-vdW-DF2 relaxation of a held top in our DFT code, with the learned potential PET-MAD choosing the steps (131 atoms): 180 s on 16 vCPUs (Intel Xeon).", "rev-vdW-DF2 force constants of an adsorbate by finite differences in our DFT code, 4 runs (131 atoms): 615 to 2,386 s each on 16 vCPUs (AMD EPYC, Intel Xeon)."]}